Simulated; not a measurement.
{"formula": "CaO2", "space_group": "C2/c", "property": "point defect", "of": {"defect": "O vacancy"}, "method": {"name": "r²SCAN supercell at one k-point, searched from several starting structures in PBEsol, corrected for its size, and set against HSE06's band edges", "program": "VASP 6.6.1, with our DFT code for the band edges and the permittivity, and pydefect 0.10.1 for the correction", "known_error": "Seven anion vacancies' levels were 0.6 eV from measured ones on average; formation energies were 0.5 eV off for Schottky and Frenkel pairs, nearly all in halides, and a like calculation of neutral oxygen vacancies was 0.8 eV off."}, "notes": ["Charges from +2 to −4 were calculated, in a supercell of 72 atoms whose images lie 10.4 Å apart. There, at one mean-value k-point, away from Γ, VASP relaxed twelve defect structures with PBEsol, and then, with r²SCAN, the best at each charge that the defect held. A relaxation stops, often at its first step in the second functional, once it is predicted to gain under 4 meV more in the first or 8 meV in the second, and that gain is counted. One that runs out of steps may have up to 50 meV left. The size correction (after Kumagai and Oba) uses a static permittivity of 8.0 to 10.2 by axis.", "The remaining notes are on the crystal's structure and ground state.", "The gap in r²SCAN is typically 20 to 30% too narrow, by our tests."], "caution": "Some of these results are doubtful; see the notes after them.", "structure": {"cell": {"a": 7.085, "b": 3.557, "c": 6.691, "beta": 118.87}, "sites": [["Ca", "4e", 0, 0.1578, 0.25], ["O", "8f", 0.1662, 0.3433, 0.0197]], "relaxed_in": "r²SCAN", "starting_structure": "a calculated one from the Open Quantum Materials Database"}, "values": {"host_band_gap_eV": 5.3, "stable_charges": [0], "further_charges_may_be_stable": true, "transition_levels": [], "formation_energy_with_fermi_level_at_valence_band_top_eV": {"0": 0.68}, "formation_energy_with_fermi_level_in_mid_gap_eV": null, "growth_for_these_energies": {"chemical_potentials_from_elements_at_0_K_eV": {"O": -0.04}, "in_equilibrium_with": ["solid CaO from the Materials Project"]}}, "ground_state": {"method": "r²SCAN", "program": "our DFT code", "energy_above_hull_meV_per_atom": 0, "magnetic_order": "none"}, "notes_on_the_results": {"notes": ["Aligned by the mean electrostatic potential, HSE06's valence-band top lies 0.83 eV below r²SCAN's, and its conduction-band bottom 0.81 eV above r²SCAN's, whose gap is 3.67 eV with the supercell's settings. Unless it is said below, a deep level stays put while those edges move, so its depth changes by that edge's shift.", "At a charge of 0, its nearest O (at first 1.49 Å away) moves about 0.5 Å inwards. At a charge of −2, its nearest O (at first 1.49 Å away) moves about 0.15 Å inwards, and two O have formed a bond of 1.54 Å. At a charge of −4, its nearest O (at first 1.49 Å away) moves about 0.2 Å inwards, and 6 atoms have between them formed 3 O–O bonds of 1.52 to 1.54 Å.", "By these energies the crystal can't form from O₂ at 1000 K and 1 bar (−1.10 eV for O), so the growth that needs the least of that gas is taken, whether or not it is the best.", "The following capture's numbers are only for information, and aren't settled, since the energy of one of its two charges isn't. At a charge of −3 the defect can capture an electron from the conduction-band bottom, which frees 2.79 eV. The atoms then move, by 6.5 amu^½ Å in mass-weighted distance, and give 2.31 eV to phonons, so the emission peaks at 0.47 eV. By the forces that set off that motion, the phonons' mean energy is 37 meV, and so the Huang–Rhys factor is 62. That makes the band 0.69 eV wide at half its height in the cold, and 0.88 eV at 300 K. The two states' parabolas cross 0.02 eV up, which is the classical barrier to capture without light. Any error in HSE06's gap passes into these energies. This capture is at the level (−3/−4), 2.52 eV above the valence-band top and 2.79 eV below the conduction-band bottom. That isn't among the levels above, since the state at a charge of −3 misses being stable by 0.43 eV where it comes nearest. In that state, with one unpaired electron and 77% of the atoms' spin on two O, its nearest O (at first 1.49 Å away) moves about 0.1 Å inwards, and two O have formed a bond of 1.57 Å.", "At a charge of −2, but for the move of the conduction-band bottom to HSE06's, electrons are bound hardly more deeply than in the perfect crystal, if at all, and may lie on the host. So that charge isn't counted. At a charge of −4, but for the move of the conduction-band bottom to HSE06's, electrons are bound hardly more deeply than in the perfect crystal, if at all, and may lie on the host. So that charge isn't counted. Whether a charge more negative than 0 is stable isn't known, since that turns on an energy that this method can't give.", "These numbers aren't settled, and are only for information. With the Fermi level at the valence-band top, the formation energy came out at 3.05 eV at a charge of −1, 5.18 eV at −2, 8.55 eV at −3 and 11.07 eV at −4. Counted from the valence-band top, the runs put the level (0/−2) at 2.25 eV and the level (−2/−4) at 2.95 eV. In mid-gap the formation energy came out at −0.13 eV.", "HSE06 often makes so wide a gap too narrow, by a few tenths of an eV or, in the widest, by over 2 eV, so levels may lie further from one edge or both than is given, and one just inside the true gap may be missed. The edges' error also passes into the formation energies of charged states, and of those with a shallow or localised carrier."]}, "run_times": {"this_property": ["Our DFT code, r²SCAN single point (6 atoms, 144 k-points): 5 s on 4 vCPUs (AMD EPYC).", "Our DFT code, HSE06 single point with band energies (6 atoms, 81 k-points, bands at 5 k-points): 21 s on 16 vCPUs (AMD EPYC).", "Our DFT code, r²SCAN single point with band energies (6 atoms, 256 k-points, bands at 4 k-points): 7 s on 4 vCPUs (AMD EPYC).", "Our DFT code, r²SCAN DFPT Γ-point phonons, permittivity and Born charges with their ground state (6 atoms, 144 k-points, further k-points of its own for the field's response): 11 s on 16 vCPUs (AMD EPYC).", "pydefect, finite-size charge corrections, 17 runs: 2 to 3 s each on 4 vCPUs (AMD EPYC), summing to 39 s.", "Its runs, timed or not, include those on the perfect crystal, and any on an element, but not those behind its hull of competing phases."]}}